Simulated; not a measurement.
{"formula": "NiSc2SnO6", "space_group": "R3", "property": "dielectric response", "method": {"name": "r²SCAN+U (U = 2.4 eV on Ni) finite displacements for the vibrations and the Born charges, by forces and Berry phases, and HSE06 perturbation theory for the electronic permittivity, at 0 K, in its magnetic order", "program": "dft", "known_error": "In our tests of this method on magnetic insulators in which HSE06 gave a value, most of them with a U, the electronic permittivity was typically 5% from the measured one (12 crystals, whose mean errors reached 10%), and the static one typically 7% (15, many measured at room temperature, whose mean errors reached 21%)."}, "notes": ["Perturbation theory here doesn't take r²SCAN with spin, so the electronic permittivity is HSE06's, on the same structure.", "The indices and the reflectance, at normal incidence, hold well below the gap and above the vibrations, and the polarisability is by Clausius and Mossotti's relation. A single permittivity is a mean over directions, and the single index and the reflectance follow from the mean electronic permittivity. The principal indices are listed lowest first, and the birefringence is their spread.", "Tensors have x along a and y in the plane of a and b, and a Born tensor is that of the atom at its site's listed position, with a row for each direction of the field. An element's sites are numbered in the structure's order.", "The listed frequencies are harmonic, at Γ and transverse, with each degenerate set given once. Stability away from Γ wasn't calculated.", "The static permittivity is for a cell that keeps its shape, so it leaves out any part from a piezoelectric strain.", "The values leave out spin–orbit coupling.", "The remaining notes are on the crystal's structure and ground state.", "In our tests on oxides of divalent Mn or Ni, the gap in r²SCAN with a U was mostly too narrow, by up to 1.8 eV.", "r²SCAN+U can choose the wrong magnetic order, or give one to a crystal that really has none."], "values": {"static_permittivity": 13.6, "electronic_permittivity": 4.1, "ionic_permittivity": 9.47, "refractive_index": 2.02, "principal_refractive_indices": [1.998, 2.037, 2.037], "birefringence": 0.039, "reflectance_below_the_gap": 0.115, "electronic_polarisability_Å3_per_formula_unit": 13.9, "static_permittivity_tensor": [[13.1, 0, 0], [0, 13.1, 0], [0, 0, 14.4]], "electronic_permittivity_tensor": [[4.15, 0, 0], [0, 4.15, 0], [0, 0, 3.99]], "born_charges_e": [{"site": "Ni", "mean": 2.12, "tensor": [[2.11, 0.08, 0], [-0.08, 2.11, 0], [0, 0, 2.13]]}, {"site": "Sc1", "mean": 3.85, "tensor": [[4.06, -0.15, 0], [0.15, 4.06, 0], [0, 0, 3.42]]}, {"site": "Sc2", "mean": 3.95, "tensor": [[3.97, 0.02, 0], [-0.02, 3.97, 0], [0, 0, 3.9]]}, {"site": "Sn", "mean": 4.08, "tensor": [[4.1, 0.01, 0], [-0.01, 4.1, 0], [0, 0, 4.05]]}, {"site": "O1", "mean": -2.32, "tensor": [[-2.0, -0.02, -0.37], [0.03, -2.72, -0.4], [-0.4, -0.42, -2.25]]}, {"site": "O2", "mean": -2.34, "tensor": [[-2.45, 0.13, -0.6], [0.05, -2.33, -0.17], [-0.74, -0.26, -2.25]]}], "infrared_active_frequencies_cm-1": [175, 211, 229, 246, 283, 297, 308, 341, 347, 394, 418, 434, 454, 509, 512, 590, 594, 651], "permittivity_that_each_adds": [0.0, 0.01, 0.0, 0.1, 0.47, 2.67, 0.33, 2.32, 0.03, 0.0, 0.18, 2.15, 0.6, 0.33, 0.15, 0.09, 0.02, 0.01], "other_optical_frequencies_cm-1": [], "highest_polar_longitudinal_frequency_cm-1": 713}, "structure": {"cell": {"a": 5.283, "c": 14.205}, "sites": [["Ni", "3a", 0, 0, 0], ["Sc", "3a", 0, 0, 0.2093], ["Sc", "3a", 0, 0, 0.7071], ["Sn", "3a", 0, 0, 0.4995], ["O", "9b", 0.0036, 0.7041, 0.6002], ["O", "9b", 0.0086, 0.3076, 0.1015]], "relaxed_in": "r²SCAN+U (U = 2.4 eV on Ni)", "starting_structure": "a calculated one from the Alexandria database"}, "ground_state": {"method": "r²SCAN+U", "program": "dft", "energy_above_hull_meV_per_atom": 59, "magnetic_order": "antiferromagnetic"}, "notes_on_the_results": {"notes": ["Of the 9.47 that the ions add to the mean permittivity, 2.67 comes from the vibration at 297 cm⁻¹ (kinetic energy 70% O and 25% Sc), 2.32 from that at 341 cm⁻¹ (81% O and 10% Sc) and 2.15 from that at 434 cm⁻¹ (89% O). The lowest vibration that adds 0.1 or more is at 246 cm⁻¹ (63% Sc, 16% Ni and 14% Sn), and adds 0.10. The polar vibrations' mean frequency, weighted by what each adds and taken over inverse squares, is 346 cm⁻¹.", "The lowest optical vibration's kinetic energy is 41% Ni, 30% Sn and 28% Sc, and the highest one's 99% O.", "For comparison, the crystal was relaxed again and calculated wholly in PBEsol, with a U of 6.2 eV on Ni. Its volume there is 0.5% smaller. Its gap on the k-mesh is then 3.36 eV. That gives a mean electronic permittivity of 4.77 and a static one of 14.8, with the lowest vibration at 170 cm⁻¹. That relaxation, and any run in PBEsol with phonons or Berry phases, count in this record's times, but not in its values."]}, "run_times": {"this_property": ["r²SCAN+U finite-difference Γ-point phonons with their ground state (20 atoms, 49 k-points, spin-polarised): 7.7 min on 16 vCPUs (Intel Xeon).", "r²SCAN+U single point with Berry-phase polarisation, 21 runs (20 atoms, 5×5×5 k-mesh, spin-polarised): 17 to 85 s each on 16 vCPUs, summing to 20 min.", "HSE06 single point (20 atoms, 16 k-points, spin-polarised): 36 s on 16 vCPUs (Intel Xeon).", "HSE06 DFPT permittivity and Born charges with their ground state (20 atoms, 16 k-points, further k-points of its own for the field's response, spin-polarised): 4.0 min on 16 vCPUs (Intel Xeon).", "PBEsol+U single point (20 atoms, 49 k-points, spin-polarised): 15 s on 4 vCPUs (Intel Xeon).", "PBEsol+U single point (20 atoms, 196 k-points, spin-polarised): 13 s on 16 vCPUs (Intel Xeon).", "PBEsol+U relaxation (20 atoms, 49 k-points, spin-polarised, 6 steps): 7 s on 16 vCPUs (AMD EPYC).", "PBEsol+U single point with band energies, 3 runs (20 atoms, 196 k-points, spin-polarised): from 24 s (bands at 15 k-points) to 33 s (bands at 47 k-points) on 16 vCPUs (Intel Xeon), summing to 89 s.", "PBEsol+U DFPT Γ-point phonons, permittivity and Born charges with their ground state (20 atoms, 49 k-points, further k-points of its own for the field's response, spin-polarised): 58 s on 16 vCPUs (AMD EPYC).", "Together these used 9.5 vCPU-hours."]}}